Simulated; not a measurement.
{"formula": "AlAs", "crystal": "AlAs", "space_group": "F-43m", "property": "how much a point defect lowers the lattice thermal conductivity", "of": {"defect": "Se on As's site", "site": "4c (0.25, 0.25, 0.25)", "charge": 1, "unpaired_electrons": 0, "guest's_distance_from_that_site_in_r²SCAN_Å": 0.0, "masses_amu": {"Se": 79.0, "As": 74.9}, "1e20_per_cm3_as_percent_of_the_atoms": 0.23}, "series": ["Defects on As's site in AlAs, at a charge of +1, as scatterers of heat", "Se on As's site in AlAs, at each charge, as a scatterer of heat", "Se on As's site in different crystals, at a charge of +1, as a scatterer of heat"], "method": {"programs": "VASP 6.6.1 for the forces, phono3py 4.13 for three-phonon scattering and the Boltzmann equation, FourPhonon 1.3 for four-phonon scattering, and our own scripts for the sum over the three lowest branches, isotope scattering (by Tamura's formula), relaxations, force constants and T-matrix", "steps": ["The defect's spin and starting structure were taken from a separate search of ours in VASP, among several structures. By that search's energies in r²SCAN, set against HSE06's band edges, this is its stable charge for Fermi levels from 0 to 2.05 eV above the valence-band top, in a gap of 2.09 eV.", "It was relaxed in r²SCAN in supercells of 64 and 216 sites, and from r²SCAN's structure in HSE06 and in PBEsol in 64, each at that method's own lattice constants, in a uniform background charge. Since one k-point can distort a defect in the small supercell, r²SCAN relaxed it there with 4 symmetric ones, and the force that one alone then leaves was taken out of the other two methods' relaxations. Its distances and stretching constants are given for the large supercell in r²SCAN, and for the small one in the other two.", "In each of those, force constants were calculated for the guest and its first neighbours, and for any far-moved or spin-bearing atoms and their neighbours, by moves of ±0.02 Å, with symmetry used for equivalent atoms. In r²SCAN's small supercell that was done for the nearest 17 atoms, out to about the second neighbours, and every method takes the outer ones' part from there. HSE06 and PBEsol take the change from the small supercell to the large one from r²SCAN. Further out, to about 11 Å, the change in the force constants comes from the defect's strain and the pure crystal's third-order constants.", "Each phonon's rate of scattering is the T-matrix's, which holds to all orders for one defect in an endless crystal (after Mingo and others, 2010). It's averaged over the defect's orientations, multiplied by the concentration, and added to the phonon's other rates. A rate that is given for a frequency is a weighted mean over the phonons within about 12% of it, each scaled to it as the fourth power (or within about 20% and as the square, for the pure crystal's). So near a sharp resonance it can be far from the rate at that very frequency. Mass and bonds interfere, so their separate parts don't add up to the whole. A resonance here is a frequency at which one scattering channel's phase shift rises through an odd multiple of π/2, where that channel scatters as strongly as it can. It may be sharp or very broad, and is counted only if the shift goes on by at least 0.1π before it falls back. The shifts are found with the crystal's spectrum smoothed over about 0.2% of its highest frequency, so a resonance that needs a sharper feature of that spectrum, such as a flat band's edge, isn't counted. In 200 tests on coarser grids of frequencies and wavevectors, 96% gave the same result within 3%. In the others the lowest resonance moved by up to 60%, or was found on only one grid.", "The pure crystal was relaxed in each method, at 0 K and with no thermal expansion. HSE06's was relaxed in r²SCAN with the hybrid's change in the forces and stress added, as found in a supercell of 64 atoms.", "Its harmonic force constants come from moving each atom by ±0.02 Å, in r²SCAN in a supercell of 216 atoms. HSE06's and PBEsol's are those, plus the method's own difference from r²SCAN in 64 atoms. Each supercell has one k-point, away from Γ, and a cutoff of 420 eV. The dipoles' long-range part has VASP's Born charges in PBEsol, and the electronic permittivity in r²SCAN from our DFT code. It's multiplied by 0.99 in HSE06 and 0.89 in PBEsol, as fitted to their distant force constants.", "Its third- and fourth-order constants were fitted to the forces in small, randomly shaken supercells, in r²SCAN and in PBEsol. HSE06 has no fit of its own. It takes r²SCAN's, with the third order multiplied by 1.01, the ratio of the two methods' cubic forces in one shaken supercell.", "The conductivity is the lattice's alone, with three-phonon, four-phonon and natural isotope scattering, and is a mean over directions unless one is named. Relaxation times were summed over a mesh of 29,791 wavevectors, except in the three lowest branches, which our own script summed over 6,000 distinct ones that crowd towards Γ. There the three- and four-phonon rates are interpolated, with the three-phonon ones near Γ calculated on meshes two and four times as fine. For longer waves than were calculated, both are taken to fall as the square of the frequency. What the full solution of the Boltzmann equation adds to the relaxation times' result was taken from a mesh of 9,261 wavevectors, and the tunnelling between branches was added."], "known_error": "This method missed our pass mark against measurements at 300 K. For 11 impurities that give few free carriers, r²SCAN's added thermal resistivity is typically off by a factor of 1.6, either way, where the mark was 1.5. The worst three are off by 2.5 to 3, and the conductivity itself typically by 22%. Of 21 pairs of their samples that differ clearly, 15 are in the right order. A twelfth impurity gave no result. It's much worse for dopants that give free carriers. For five in Si, 3C-SiC and GaN, the measured added resistivity is typically four times r²SCAN's, and can be far more, probably because the carriers' own scattering is left out. So these values aren't those of a crystal with that many free carriers. The change in the force constants is cut off beyond the nearest atoms, in every method alike. Against r²SCAN's own forces for a frozen sound wave, on ten dopants, that put the bonds' part of the scattering off by about 10% in the middle of the acoustic band, and by a typical factor of 1.5 (2.7 at worst) at the lowest frequencies tested, either way. Against published calculations of 12 defects, r²SCAN's added resistivity is within 40% for nine. For three shallow dopants it's about two to four times smaller than theirs, which we haven't explained."}, "results": {"r²SCAN": {"mean_conductivity_at_300_K_without_free_carriers_W_per_m_K": {"pure": 99.9, "1e17 per cm³": 99.9, "1e18 per cm³": 99.8, "1e19 per cm³": 98.4, "1e20 per cm³": 87.6, "1e21 per cm³": 53.0}, "defects_per_cm3_that_lower_it_by": {"a tenth": 7.7e+19, "half": "over 1e21"}, "with_1e20_defects_per_cm3": {"fall_at_300_K_percent": 12, "added_thermal_resistivity_at_300_K_m_K_per_kW": 1.4, "conductivity_at_300_K_with_part_of_the_scattering_W_per_m_K": {"the change of mass alone": 99.0, "the change of the bonds alone": 87.4}, "other_conductivities_W_per_m_K": {"at 200 K": {"pure": 173, "with_defects": 141}, "at 400 K": {"pure": 68.4, "with_defects": 62.4}, "at 600 K": {"pure": 39.9, "with_defects": 37.8}, "with boundaries that limit free paths to 20 nm, at 300 K": {"pure": 9.52, "with_defects": 8.91}, "with boundaries that limit free paths to 100 nm, at 300 K": {"pure": 27.6, "with_defects": 25.3}, "with boundaries that limit free paths to 1000 nm, at 300 K": {"pure": 68.7, "with_defects": 60.6}}, "below_which_half_of_the_heat_is_carried_by_relaxation_times_at_300_K": {"frequency_THz": {"pure": 2.5}, "free_path_nm": {"pure": 350}}, "mean_scattering_rates_of_phonons_at_300_K_per_ns": {"0.5 THz": {"by_the_defects": 0.00062, "by_their_mass_alone": 4.6e-05, "by_their_bonds_alone": 0.00057, "in_the_pure_crystal": 1.0}, "1 THz": {"by_the_defects": 0.012, "by_their_mass_alone": 0.00083, "by_their_bonds_alone": 0.011, "in_the_pure_crystal": 3.3}, "1.5 THz": {"by_the_defects": 0.075, "by_their_mass_alone": 0.0053, "by_their_bonds_alone": 0.07, "in_the_pure_crystal": 4.8}, "2 THz": {"by_the_defects": 0.42, "by_their_mass_alone": 0.025, "by_their_bonds_alone": 0.42, "in_the_pure_crystal": 7.1}, "3 THz": {"by_the_defects": 3.8, "by_their_mass_alone": 0.27, "by_their_bonds_alone": 4.4, "in_the_pure_crystal": 18}, "4 THz": {"by_the_defects": 2.6, "by_their_mass_alone": 0.26, "by_their_bonds_alone": 2.7, "in_the_pure_crystal": 54}}}, "lowest_resonance": "none up to 4.5 THz, below which over 90% of the pure crystal's heat is carried", "the_guest's_neighbours": [{"to": "4 Al", "distance_Å": 2.55, "stretching_constant_eV_per_Å2": 2.8}], "As's_neighbours_in_the_pure_crystal": [{"to": "4 Al", "distance_Å": 2.46, "stretching_constant_eV_per_Å2": 5.8}], "principal_stiffnesses_against_moving_that_atom_alone_eV_per_Å2": {"Se": [7.5, 7.5, 7.5], "As in the pure crystal": [11.1, 11.1, 11.1]}}, "HSE06": {"mean_conductivity_at_300_K_without_free_carriers_W_per_m_K": {"pure": 99.6, "1e17 per cm³": 99.6, "1e18 per cm³": 99.4, "1e19 per cm³": 98.1, "1e20 per cm³": 87.6, "1e21 per cm³": 53.1}, "defects_per_cm3_that_lower_it_by": {"a tenth": 8e+19, "half": "over 1e21"}, "with_1e20_defects_per_cm3": {"fall_at_300_K_percent": 12, "added_thermal_resistivity_at_300_K_m_K_per_kW": 1.4, "conductivity_at_300_K_with_part_of_the_scattering_W_per_m_K": {"the change of mass alone": 98.7, "the change of the bonds alone": 87.4}, "other_conductivities_W_per_m_K": {"at 200 K": {"pure": 173, "with_defects": 142}, "at 400 K": {"pure": 68.3, "with_defects": 62.4}, "at 600 K": {"pure": 40.2, "with_defects": 38.1}, "with boundaries that limit free paths to 20 nm, at 300 K": {"pure": 9.58, "with_defects": 8.93}, "with boundaries that limit free paths to 100 nm, at 300 K": {"pure": 27.6, "with_defects": 25.3}, "with boundaries that limit free paths to 1000 nm, at 300 K": {"pure": 68.2, "with_defects": 60.3}}, "below_which_half_of_the_heat_is_carried_by_relaxation_times_at_300_K": {"frequency_THz": {"pure": 2.5}, "free_path_nm": {"pure": 360}}, "mean_scattering_rates_of_phonons_at_300_K_per_ns": {"0.5 THz": {"by_the_defects": 0.0006, "by_their_mass_alone": 4.6e-05, "by_their_bonds_alone": 0.00055, "in_the_pure_crystal": 1.1}, "1 THz": {"by_the_defects": 0.011, "by_their_mass_alone": 0.00084, "by_their_bonds_alone": 0.01, "in_the_pure_crystal": 3.3}, "1.5 THz": {"by_the_defects": 0.076, "by_their_mass_alone": 0.0054, "by_their_bonds_alone": 0.07, "in_the_pure_crystal": 4.5}, "2 THz": {"by_the_defects": 0.45, "by_their_mass_alone": 0.026, "by_their_bonds_alone": 0.44, "in_the_pure_crystal": 7.2}, "3 THz": {"by_the_defects": 4.2, "by_their_mass_alone": 0.27, "by_their_bonds_alone": 4.9, "in_the_pure_crystal": 19}, "4 THz": {"by_the_defects": 2.5, "by_their_mass_alone": 0.26, "by_their_bonds_alone": 2.8, "in_the_pure_crystal": 46}}}, "lowest_resonance": "none up to 4.5 THz, below which over 90% of the pure crystal's heat is carried", "the_guest's_neighbours": [{"to": "4 Al", "distance_Å": 2.55, "stretching_constant_eV_per_Å2": 2.9}], "As's_neighbours_in_the_pure_crystal": [{"to": "4 Al", "distance_Å": 2.46, "stretching_constant_eV_per_Å2": 5.9}], "principal_stiffnesses_against_moving_that_atom_alone_eV_per_Å2": {"Se": [7.6, 7.6, 7.6], "As in the pure crystal": [11.3, 11.3, 11.3]}}, "PBEsol": {"mean_conductivity_at_300_K_without_free_carriers_W_per_m_K": {"pure": 70.6, "1e17 per cm³": 70.6, "1e18 per cm³": 70.6, "1e19 per cm³": 69.9, "1e20 per cm³": 64.8, "1e21 per cm³": 43.6}, "defects_per_cm3_that_lower_it_by": {"a tenth": 1.3e+20, "half": "over 1e21"}, "with_1e20_defects_per_cm3": {"fall_at_300_K_percent": 8.3, "added_thermal_resistivity_at_300_K_m_K_per_kW": 1.3, "conductivity_at_300_K_with_part_of_the_scattering_W_per_m_K": {"the change of mass alone": 70.3, "the change of the bonds alone": 64.8}, "other_conductivities_W_per_m_K": {"at 200 K": {"pure": 122, "with_defects": 106}, "at 400 K": {"pure": 48.3, "with_defects": 45.4}, "at 600 K": {"pure": 28.2, "with_defects": 27.2}, "with boundaries that limit free paths to 20 nm, at 300 K": {"pure": 8.2, "with_defects": 7.72}, "with boundaries that limit free paths to 100 nm, at 300 K": {"pure": 21.5, "with_defects": 20.0}, "with boundaries that limit free paths to 1000 nm, at 300 K": {"pure": 47.8, "with_defects": 43.7}}, "below_which_half_of_the_heat_is_carried_by_relaxation_times_at_300_K": {"frequency_THz": {"pure": 2.1}, "free_path_nm": {"pure": 310}}, "mean_scattering_rates_of_phonons_at_300_K_per_ns": {"0.5 THz": {"by_the_defects": 0.00075, "by_their_mass_alone": 5.8e-05, "by_their_bonds_alone": 0.00069, "in_the_pure_crystal": 1.4}, "1 THz": {"by_the_defects": 0.015, "by_their_mass_alone": 0.0011, "by_their_bonds_alone": 0.013, "in_the_pure_crystal": 3.4}, "1.5 THz": {"by_the_defects": 0.11, "by_their_mass_alone": 0.0077, "by_their_bonds_alone": 0.1, "in_the_pure_crystal": 5.1}, "2 THz": {"by_the_defects": 0.87, "by_their_mass_alone": 0.05, "by_their_bonds_alone": 0.93, "in_the_pure_crystal": 14}, "3 THz": {"by_the_defects": 5.5, "by_their_mass_alone": 0.27, "by_their_bonds_alone": 6.8, "in_the_pure_crystal": 35}, "4 THz": {"by_the_defects": 3.4, "by_their_mass_alone": 0.27, "by_their_bonds_alone": 4.0, "in_the_pure_crystal": 43}}}, "lowest_resonance": "none up to 4.4 THz, below which over 90% of the pure crystal's heat is carried", "the_guest's_neighbours": [{"to": "4 Al", "distance_Å": 2.55, "stretching_constant_eV_per_Å2": 3.0}], "As's_neighbours_in_the_pure_crystal": [{"to": "4 Al", "distance_Å": 2.46, "stretching_constant_eV_per_Å2": 5.8}], "principal_stiffnesses_against_moving_that_atom_alone_eV_per_Å2": {"Se": [7.1, 7.1, 7.1], "As in the pure crystal": [10.4, 10.4, 10.4]}}}, "agreement": "At 300 K, 1e20 of these defects per cm³ lower the mean conductivity by 12% in r²SCAN, 12% in HSE06 and 8.3% in PBEsol. So the methods agree closely on the added resistivity, whose largest value is 1.10 times the smallest. Beside that of the As that it replaces, the guest's mean stiffness is 32% lower in r²SCAN, 32% lower in HSE06 and 32% lower in PBEsol. In every method the change of the bonds alone scatters more than that of mass. None of them has a resonance in the range that was searched.", "structure": {"host": {"cell_in_Å": {"r²SCAN": {"a": 5.677}, "HSE06": {"a": 5.676}, "PBEsol": {"a": 5.682}}, "sites_in_r²SCAN": [["Al", "4a", 0.0, 0.0, 0.0], ["As", "4c", 0.25, 0.25, 0.25]], "starting_structure": "a measured one from the Crystallography Open Database"}, "the_guest's_place_in_r²SCAN_as_fractions_of_the_cell": [0.25, 0.25, 0.25], "nearby_atoms_in_r²SCAN_in_Å_from_the_guest_with_x_along_a_and_y_in_the_plane_of_a_and_b": [["Se", 0.0, 0.0, 0.0], ["Al", -1.48, -1.48, -1.47], ["Al", 1.47, 1.47, -1.47], ["Al", 1.47, -1.47, 1.48], ["Al", -1.47, 1.47, 1.48], ["As", 2.84, 2.84, 0.01], ["As", -2.84, 0.01, -2.84], ["As", -0.01, 2.84, -2.84], ["As", 2.84, 0.01, 2.84], ["As", 2.84, -2.84, -0.01], ["As", 0.01, -2.84, -2.84], ["As", 2.84, -0.01, -2.84], ["As", -2.84, 2.84, -0.01], ["As", 0.01, 2.84, 2.84], ["As", -2.84, -2.84, 0.02], ["As", -0.01, -2.84, 2.84], ["As", -2.84, -0.01, 2.84]]}, "notes": {"on all the methods": ["These values are for this defect alone, spread at random, with no clusters or precipitates. The higher concentrations may be far more than the crystal can dissolve.", "A charged defect comes with free carriers or with other defects that balance its charge, and their own scattering is left out, as is any heat that carriers conduct. For a shallow dopant, the free carriers can scatter more than the dopant does.", "The charge's pull on the ions is included only within the supercell. In 16 tests in r²SCAN, carrying it on to 11 Å by Coulomb's law typically raised the added resistivity by about 10% (from −4 to +21%), so it's probably a little low here, unless other charges screen that pull. The rates at the lowest frequencies typically rose by half, and at most nearly threefold, while some others fell. In 56 more tests it moved the lowest resonance by over 10% in about a tenth, and at most by a factor of two.", "Spin–orbit coupling is left out.", "In r²SCAN, the added resistivity at 1e20 per cm³ changes by 0.56% without the finest mesh of wavevectors, by relaxation times, and by 25% if the second neighbours' own force constants come from the strain alone. So the change in the bonds reaches far, and some of it probably lies beyond the atoms that were moved.", "The pure crystal's own force constants and scattering rates were calculated once beforehand, in 100 core-hours, which the runs below leave out.", "VASP prints its BRMIX warning once in a charged cell's first, rough run, since that starts from neutral atoms' density. That one is harmless."]}, "run_times": ["r²SCAN relaxation in VASP, 2 runs (64 to 216 atoms): 235 to 1,463 s each on 32 vCPUs (AMD EPYC).", "r²SCAN relaxation in VASP (64 atoms): 53 s on 16 vCPUs (AMD EPYC).", "r²SCAN force constants in VASP (64 atoms): 671 s on 16 vCPUs (Intel Xeon).", "the change in the force constants, and the supercell's stability, 4 runs: 2 s each on 4 vCPUs (AMD EPYC).", "r²SCAN force constants in VASP, 2 runs (216 atoms): 1,081 to 2,143 s each on 32 vCPUs (AMD EPYC, Intel Xeon).", "the T-matrix, and the Boltzmann equation in phono3py, 3 runs: 255 to 321 s each on 16 vCPUs (AMD EPYC, Intel Xeon).", "the scattering's phase shifts, for any resonances, 3 runs: 92 to 97 s each on 16 vCPUs (AMD EPYC).", "HSE06 relaxation in VASP (64 atoms): 311 s on 16 vCPUs (Intel Xeon).", "HSE06 force constants in VASP (64 atoms): 1,248 s on 16 vCPUs (AMD EPYC).", "PBEsol relaxation in VASP (64 atoms): 52 s on 16 vCPUs (Intel Xeon).", "PBEsol force constants in VASP (64 atoms): 156 s on 16 vCPUs (Intel Xeon)."]}